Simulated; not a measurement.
{"material": "amorphous Mo₅₄B₄₀P₆", "nominal_atomic_percent": {"B": 40.0, "Mo": 54.0, "P": 6.0}, "how_its_cells_were_made": "The learned potential PET-MAD-S 1.6 cooled 6 melts of about 100 atoms (starting temperature 3500 to 3900 K) at 95 to 110 K/ps, with its pressure corrected to DFT's, to 45% of their starting temperature, and then to 300 K in a few ps. VASP, in r²SCAN at one k-point, without spin, then relaxed each glass's atoms and volume at 0 K. So fast a quench leaves more disorder than a real glass has, and the composition may really crystallise or unmix.", "cell": "Number 4 of 6. One cell's values scatter about the glass's.", "atoms_in_the_cell": {"B": 40, "Mo": 54, "P": 6}, "structure": {"method": "A learned potential's quench, relaxed in r²SCAN by VASP.", "cubic_cell_side_angstrom": 10.549, "positions_angstrom": {"B": [[9.54, 2.76, 8.48], [5.82, 4.75, 10.08], [7.11, 9.93, 2.26], [6.56, 5.68, 2.7], [9.84, 0.36, 10.22], [0.46, 7.2, 2.65], [8.1, 7.37, 0.8], [7.69, 3.48, 2.5], [1.76, 9.23, 5.11], [6.34, 10.42, 7.63], [7.02, 9.53, 8.97], [0.46, 5.91, 4.02], [2.21, 0.97, 7.19], [3.29, 1.45, 8.66], [6.67, 4.84, 8.42], [5.74, 1.92, 0.54], [7.85, 5.72, 7.4], [7.31, 2.54, 1.13], [6.53, 4.38, 5.49], [1.72, 7.67, 1.58], [0.4, 3.74, 7.9], [3.93, 2.64, 5.16], [4.8, 7.53, 10.03], [3.59, 5.23, 6.59], [9.97, 4.76, 0.59], [8.87, 0.13, 6.08], [9.24, 4.09, 2.04], [8.31, 1.55, 5.15], [3.24, 0.35, 2.85], [2.73, 9.92, 6.39], [6.91, 4.39, 3.8], [6.6, 7.99, 5.22], [4.08, 9.16, 10.12], [6.41, 1.65, 7.77], [3.2, 4.95, 2.7], [4.35, 1.12, 4.22], [8.19, 8.15, 4.35], [0.07, 10.11, 8.93], [1.32, 6.38, 5.49], [7.15, 0.85, 6.36]], "Mo": [[2.2, 1.08, 4.97], [10.08, 5.11, 6.11], [5.06, 8.59, 8.15], [10.43, 6.87, 0.46], [6.24, 8.82, 0.5], [7.78, 8.82, 6.85], [2.13, 4.32, 4.91], [8.18, 1.29, 2.76], [0.93, 1.57, 9.06], [5.24, 0.53, 9.46], [4.54, 0.81, 6.6], [5.69, 6.28, 6.68], [9.55, 7.18, 7.55], [3.69, 8.78, 1.72], [2.55, 9.82, 8.62], [10.1, 0.43, 4.22], [4.23, 5.58, 8.76], [2.62, 3.22, 7.33], [7.07, 10.14, 4.48], [1.27, 4.37, 9.92], [0.03, 2.19, 6.4], [7.88, 6.08, 5.14], [7.0, 2.88, 9.49], [6.19, 2.36, 4.57], [7.74, 5.06, 0.65], [1.54, 5.74, 7.66], [1.39, 9.59, 2.95], [5.38, 0.63, 2.27], [9.58, 2.57, 0.33], [6.35, 7.89, 3.0], [3.0, 7.65, 6.59], [8.6, 0.76, 8.23], [5.55, 3.68, 1.92], [0.92, 9.46, 0.35], [4.08, 3.19, 10.14], [8.98, 6.24, 2.74], [9.22, 4.87, 8.95], [9.05, 3.45, 4.23], [3.93, 9.46, 4.39], [5.22, 3.48, 7.08], [7.01, 6.9, 9.26], [0.35, 9.96, 6.79], [2.49, 6.93, 3.65], [3.03, 0.58, 0.54], [0.9, 4.42, 2.29], [8.96, 8.82, 9.76], [2.6, 7.29, 10.02], [9.01, 8.95, 2.28], [3.26, 2.65, 2.82], [4.72, 4.94, 4.3], [10.38, 7.98, 4.83], [7.93, 3.37, 6.9], [7.61, 0.48, 0.28], [4.92, 6.15, 1.17]], "P": [[2.88, 5.18, 0.75], [10.24, 0.53, 1.7], [0.73, 2.56, 3.88], [0.82, 8.08, 8.67], [4.68, 7.27, 4.8], [1.69, 2.5, 0.79]]}}, "density": {"method": "The volume that VASP's r²SCAN gave after the learned potential's quench.", "known_error": "Against 31 measured amorphous metals it was 3% high on average, and its root-mean-square error in a change was 9%.", "g_per_cm3": 8.2}, "resistivity": {"method": "Calculated by the Kubo–Greenwood formula, in r²SCAN without spin, by our plane-wave PAW DFT code, at 500 eV on a shifted 3×3×3 mesh. The formula's delta function is broadened to a half-width of 0.1 eV at 1/e of its height. The conductivity is averaged over the axes. The structure is VASP's relaxed one, with no thermal motion, so the temperature enters only by the Fermi function. Spin–orbit coupling, localisation beyond the cell, and a real sample's impurities, voids and surfaces are left out.", "known_error": "It narrowly missed our bar on 93 measured amorphous metals with under 40% of Mn, Fe and Co. It was about 10% low on average, and the root-mean-square error of the logarithm was 26% (32% among films), against 53% for one constant. By a split made afterwards, the 71 that are based on transition metals give 21% against 28%, with 83% of clearly different pairs in the right order, where our bar is 85%. All ten that measure over 300 µΩ cm came out at 0.4 to 0.7 of that. Only one of the 93 held nitrogen, and none was a boride or phosphide of an early transition metal.", "at_300_k_microohm_cm": 148.0, "at_other_broadenings_microohm_cm": {"0.05 eV": 152.0, "0.2 eV": 145.0, "0.4 eV": 145.0}, "notes_on_the_results": {"cautions": ["Among the checked alloys that were calculated at 100 to 200 µΩ cm, one constant did as well as this method (22%), so a small difference from another such alloy may not be real."]}}, "density_of_states": {"method": "Our sums over the same levels, in r²SCAN without spin, by our plane-wave PAW DFT code, each broadened by exp(−x²/s²) with s = 0.15 eV, and counting both spins.", "known_error": "It wasn't checked against measurements. A measured Sommerfeld coefficient is larger than the bare one, by the electrons' coupling to vibrations and spins.", "at_the_fermi_level_per_ev_and_atom": 0.5}, "run_times": ["r²SCAN ground state and Kubo–Greenwood sums in our DFT code (100 atoms): 109 s on 16 vCPUs (AMD EPYC)."]}